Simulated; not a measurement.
{"formula": "V7Co", "space_group": "I4/mmm", "property": "optical response and colour of a metal", "method": {"name": "r²SCAN", "program": "dft", "known_error": "In our tests on 21 metals, its reflectance near 633 nm missed the measured one by 4 percentage points in the median, but by 19 to 28 in copper, TiN and AuAl₂, and in an earlier test by 38 in VN."}, "notes": ["The spectrum is that of independent particles, without local fields or spin–orbit coupling. The free electrons' damping isn't calculated, but taken as 0.1 eV. The transitions between bands are smeared by 0.1 eV, and their lifetimes, which would smooth peaks and dips, are left out.", "A reflectance is a flat surface's at normal incidence, and the colour is that of its mirror reflection in daylight. They and ε are means over polarisations. The film is free-standing and has that mean ε, and the sunlight is AM1.5G. The sphere is far smaller than the wavelength, and a value for a range is a mean over photon energy. The dip is the lowest clear local minimum from 390 to 750 nm, and its place is only rough.", "These are the figures of the magnetic order that is given, and can change much with that order. The plasma energy and colour can be far off if the moments are false.", "The lowest plasmon is taken as the first energy at which ε₁ rises through zero with an ε₂ under 2, or under 5 if that zero is sharp. The strongest peak of energy loss can lie far higher. Over 8 eV ε₁ often grazes zero, so the plasmon can be many eV wide, and another zero could have counted. Its energy hasn't been tested against measurement.", "The remaining notes are on the crystal's structure and ground state.", "r²SCAN puts the magnetic metals Cr, Fe and Co too low in energy beside many of their compounds, so one that has been made can seem unstable, most of all where that element is among its competing phases.", "r²SCAN can give a metal moments that are too large, or that the real one lacks, and can choose the wrong order."], "structure": {"cell": {"a": 4.159, "c": 11.807}, "sites": [["V", "2a", 0, 0, 0], ["V", "4e", 0, 0, 0.2459], ["V", "8g", 0, 0.5, 0.1237], ["Co", "2b", 0, 0, 0.5]], "relaxed_in": "r²SCAN", "starting_structure": "a calculated one from the Alexandria database"}, "values": {"unscreened_plasma_energy_of_free_electrons_eV": 4.66, "least_unscreened_plasma_energy_over_polarisations_eV": 3.65, "polarisation_of_plasmon_and_onset": "across c", "lowest_plasmon_eV": 11.13, "interband_onset_eV": null, "reflectance_percent": {"450 nm": 53, "550 nm": 60, "633 nm": 65, "650 nm": 65}, "permittivity_at_633_nm": {"ε1": -8.0, "ε2": 29}, "dip_in_reflectance": {"wavelength_nm": 440, "reflectance_percent": 53}, "interband_ε2": {"0.5 eV": 117, "0.75 eV": 103, "1 eV": 63, "1.25 eV": 41, "1.5 eV": 36, "2 eV": 28, "3 eV": 22, "5 eV": 9.4}, "plasmonic_quality_−ε1/ε2_at_633_nm": 0.28, "colour_CIELAB": {"L*": 82, "a*": 3, "b*": 7, "C*": 7}, "sunlight_absorbed_by_an_opaque_piece_percent": 34, "daylight_through_a_10_nm_film_percent": 19, "width_of_hyperbolic_range_eV": 0.0, "absorption_of_a_small_sphere_in_water_um2_per_um3": {"400 to 700 nm": 11, "700 to 1350 nm": 3.4}, "mean_interband_ε2_from_800_to_2500_nm": 69}, "ground_state": {"method": "r²SCAN", "program": "dft", "energy_above_hull_meV_per_atom": 12, "magnetic_order": "ferrimagnetic"}, "notes_on_the_results": {"notes": ["The free electrons' plasma energy is 4.66 eV (5.1 across c and 3.6 along c). The plasmon is given for light polarised across c, where the crystal conducts best. That polarisation's ε₁ first rises through zero at 2.50 eV, but with an ε₂ of 20 that is too damped to count as a plasmon. The lowest zero that is sharp, or has little loss, is the plasmon at 11.13 eV.", "Up to 8 eV, the mean ε₂ of the transitions between bands has local peaks of 26 at 3.7 eV and 5.6 at 7.3 eV. For light polarised across c, the ε₂ of the transitions between bands is already over 1 at 0.3 eV, the lowest energy that is looked at, so no onset is given. A clear window, in which it stays under 1 just above the plasmon, is looked for only where the plasmon lies under 5 eV.", "The absorption of a small sphere of it in water has no strong, clear peak between 0.5 and 5 eV, but rises to 34 μm² per μm³ by 5 eV. The sphere's plasmon needs ε₁ near −3.5 and a small ε₂.", "From 2.50 eV to 2.58 eV, ε₁ is negative for one polarisation and positive for another, and that is the widest of several such stretches. But to count as hyperbolic it has to be larger in size than ε₂ in both, and no such range is 0.05 eV wide. Within that stretch it comes nearest at 2.54 eV, where ε is 0.34 + 20i across c and −0.43 + 19i along c."]}, "run_times": {"this_property": ["r²SCAN single point with independent-particle optics, with its SCF unconverged (8 atoms, 864 k-points, 73 empty bands, spin-polarised): 14 min on 4 vCPUs (Intel Xeon).", "r²SCAN single point with independent-particle optics (8 atoms, 864 k-points, 73 empty bands, spin-polarised): 12 min on 16 vCPUs (AMD EPYC).", "Together these used 4.0 vCPU-hours."]}}